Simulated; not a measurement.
{"material": "amorphous SiO₂/largely crystalline HfO₂ with an oxide layer of 50% Mg and 50% Nb", "family": "dipole layers between amorphous silica and largely crystalline hafnia", "design": {"dopant": "Nb", "codopant": "Mg", "share": 50}, "added_cations_1e14_per_cm2": {"Mg": 3.63, "Nb": 3.63}, "method": "Learned potentials made this structure. NEP89 quenched the two films, and PET-MAD relaxed them, and then, with every mass set to 25 u, melted the middle of the stack at 5000 K, held it at 3200 K for 4.5 ps, cooled it to 1400 K in 9 ps and then to 100 K, and relaxed it. r²SCAN at 500 eV (PAW, Γ point, dipole correction) then relaxed it for up to 12 steps, towards 0.12 eV/Å. Atoms tagged 0 stayed where the potentials put them, and those tagged 2 moved as one body. The undoped stacks' and crystalline oxides' values were calculated beforehand in the DFT code, with the same PAW files. A threshold shift is the vacuum step of a blank, which is the same stack with a layer of HfO₂, less this stack's.", "check_against_measurements": "This method missed its check: for six elements, differences between mean shifts were 0.32 V off, where 0.25 was allowed and predicting no change gives 0.44. That supports a large change's direction, and not its size. The other quantities are unchecked. No measured shift was compared for Nb.", "limits": "There is no silicon channel, gate metal or fixed charge, and the layer was put at the interface by hand. The potentials have no explicit long-range electrostatics. PET-MAD's energies favour large dipoles more than r²SCAN's do, so it probably exaggerates differences between layers. The slab's free faces can set its gap. The melt's height is fixed by an assumed volume for each oxide, which the added thickness mostly repeats.", "note": "This is one small glass. Its step scatters from glass to glass by 0.6 to 1.2 V, depending on the layer, so only the mean of many is a prediction. A state's shares are as the DFT code divides it among the atoms, and another division would give other shares.", "zero_of_the_shifts": "The blank only adds HfO₂ to HfO₂, which should shift nothing, yet its vacuum step lies 0.26 ± 0.05 V from that of the stack with no layer, for an unknown cause. So the zero of these shifts is unsure by about that much, and those from the blank were mostly more negative than the measured ones. This layer's mean shift is negative from the blank and positive from the stack with no layer, so the calculation doesn't show which way it moves a threshold.", "threshold_shift_of_all_cells_V": {"mean": -0.062, "standard_error": 0.082, "cells": 128, "mean_from_the_stack_with_no_layer": 0.203}, "r2SCAN": {"vacuum_step_hafnia_less_silica_eV": -2.143, "slab_gap_eV": 3.014, "highest_filled_state_shares": {"Si": 0.04, "O": 0.95, "Hf": 0.0, "Nb": 0.0, "Mg": 0.02}, "lowest_empty_state_shares": {"Si": 0.0, "O": 0.32, "Hf": 0.08, "Nb": 0.6, "Mg": 0.0}, "threshold_shift_V": 0.739, "largest_force_left_eV_per_angstrom": 0.072, "dopants": {"Mg": {"effective_coordination_number": 3.88, "oxygen_bond_angstrom": 1.975, "share_of_its_oxygens_on_Si": 0.55, "share_of_its_oxygens_on_Hf": 0.36}, "Nb": {"effective_coordination_number": 4.79, "oxygen_bond_angstrom": 1.925, "share_of_its_oxygens_on_Si": 0.14, "share_of_its_oxygens_on_Hf": 0.76}}, "Si_O_Si_bridges": 44, "oxygens_on_one_Si": 8, "O_O_bonds": 0}, "structure_from_the_learned_potentials": {"cell_angstrom": [10.5, 10.5, 29.0], "elements": "Si O Si O O Si Si O Si O O O O Si O Si O O O O Si O Si O O Si Si Si O O O O Si O O Si O O O Si O O O Si O Si O O O O O O O Si Si O O O O O O O Si Si Si O Si O O Si O O O Hf O O O Hf Hf O Hf O O O O O O O O O O Hf O O O Hf O O O Hf O O O O O Hf O O O Hf O Hf O Hf Hf O Hf O O O O O Hf Hf O Hf Hf O O O Hf O Hf Hf O O Hf O O O Hf O Hf Hf O O O O O O Nb O O Mg O Mg O O Mg O Mg Nb Nb Nb O O", "tags": "0000110001101111111110100001111010101101010011010100110011100000000011001221112122121221222111111121221122212212212212111222111122122112212221111111111111111111111111", "positions_angstrom": [[4.75, 7.036, 8.67], [2.42, 5.132, 5.924], [0.911, 1.338, 6.189], [9.968, 1.146, 5.42], [8.309, 0.479, 11.998], [7.233, 5.542, 9.314], [4.015, 5.354, 6.302], [6.361, 6.863, 8.88], [9.177, 10.267, 5.853], [10.351, 8.182, 9.98], [6.037, 1.036, 12.742], [8.077, 5.046, 8.023], [2.033, 3.156, 12.675], [3.688, 1.16, 10.484], [6.095, 4.462, 9.713], [0.31, 8.205, 11.55], [3.027, 4.877, 10.34], [9.895, 7.094, 12.296], [4.322, 0.873, 9.039], [2.256, 8.743, 9.233], [1.734, 4.711, 9.454], [4.184, 5.686, 7.911], [3.061, 8.675, 10.629], [8.884, 2.545, 8.135], [4.571, 6.675, 5.514], [6.017, 2.934, 6.277], [1.333, 4.062, 6.518], [7.023, 1.332, 11.523], [9.478, 7.287, 15.779], [7.214, 7.563, 12.425], [3.653, 10.104, 11.142], [9.097, 10.41, 7.493], [8.548, 4.307, 14.473], [2.568, 8.235, 5.533], [2.153, 1.627, 10.522], [8.727, 3.839, 7.162], [0.052, 9.711, 12.064], [6.773, 0.908, 9.955], [7.56, 3.459, 6.072], [8.376, 6.469, 12.144], [10.188, 4.301, 6.525], [7.122, 2.955, 11.45], [1.618, 2.688, 5.683], [0.97, 7.788, 8.886], [1.165, 6.194, 9.037], [9.816, 0.516, 11.476], [4.386, 8.223, 7.61], [10.483, 1.857, 12.032], [6.209, 0.022, 7.529], [9.791, 0.63, 9.872], [0.701, 8.116, 7.351], [10.209, 9.089, 5.333], [0.676, 3.828, 10.387], [1.226, 2.66, 11.388], [6.171, 10.5, 5.899], [0.667, 1.459, 7.789], [8.145, 5.898, 10.618], [5.189, 4.808, 12.116], [4.292, 7.558, 10.263], [5.818, 1.536, 5.438], [7.659, 10.104, 5.323], [1.819, 3.884, 8.04], [4.148, 8.184, 5.987], [5.887, 1.155, 8.639], [1.2, 8.951, 6.047], [4.926, 4.071, 5.885], [9.696, 1.158, 8.379], [5.078, 9.391, 5.398], [8.112, 5.324, 13.269], [5.71, 3.689, 11.09], [1.77, 10.483, 6.059], [5.759, 2.565, 7.848], [3.935, 5.054, 16.502], [4.302, 2.505, 23.252], [0.302, 9.508, 21.664], [6.278, 7.822, 19.954], [6.772, 8.09, 16.189], [10.415, 9.38, 19.479], [6.968, 7.755, 22.15], [4.362, 3.834, 19.085], [4.305, 6.003, 23.251], [3.159, 0.755, 23.674], [9.53, 0.736, 19.577], [5.601, 7.753, 23.622], [8.934, 9.424, 17.892], [0.304, 6.007, 21.664], [5.553, 9.507, 21.666], [1.301, 9.531, 17.946], [0.349, 4.254, 23.619], [8.078, 2.505, 21.861], [8.081, 6.005, 21.859], [2.659, 0.576, 18.355], [9.354, 7.58, 19.444], [9.523, 5.7, 17.664], [1.881, 2.437, 18.128], [3.603, 6.423, 15.129], [7.949, 4.479, 15.97], [9.41, 4.197, 19.669], [8.409, 4.255, 23.672], [0.023, 5.92, 19.61], [5.55, 2.506, 21.665], [3.16, 7.756, 23.673], [1.419, 4.293, 16.284], [1.411, 7.769, 19.962], [0.299, 2.504, 21.661], [9.554, 2.504, 23.249], [3.158, 4.256, 23.677], [1.758, 7.155, 15.957], [5.6, 4.254, 23.621], [9.557, 9.504, 23.252], [6.798, 0.784, 20.034], [9.553, 6.004, 23.249], [0.352, 0.756, 23.621], [8.097, 4.152, 17.957], [1.717, 4.255, 22.148], [2.83, 9.506, 21.862], [2.694, 4.43, 17.932], [5.553, 6.004, 21.664], [6.729, 2.512, 18.087], [9.36, 2.493, 17.81], [1.491, 4.276, 19.956], [8.411, 0.757, 23.676], [4.304, 9.505, 23.251], [6.967, 0.755, 22.151], [2.575, 5.445, 13.824], [8.113, 0.795, 17.976], [8.265, 7.55, 17.369], [3.689, 9.207, 18.957], [2.828, 2.506, 21.863], [2.831, 6.004, 21.862], [5.453, 9.678, 19.653], [5.6, 0.757, 23.623], [1.717, 0.754, 22.147], [2.513, 7.791, 18.046], [6.702, 4.218, 20.042], [8.079, 9.505, 21.868], [1.719, 7.755, 22.148], [1.49, 0.712, 20.047], [8.41, 7.752, 23.676], [0.351, 7.756, 23.62], [6.966, 4.255, 22.148], [6.282, 10.051, 17.87], [5.562, 5.954, 19.503], [0.194, 2.498, 19.463], [1.961, 8.004, 11.668], [4.576, 2.461, 11.024], [5.804, 9.989, 14.69], [3.752, 6.357, 18.847], [10.157, 4.731, 14.621], [8.184, 2.794, 14.035], [0.287, 5.942, 16.141], [7.8, 0.825, 16.013], [4.914, 7.205, 13.876], [3.238, 4.606, 12.208], [3.852, 0.336, 16.708], [1.458, 3.916, 14.34], [1.342, 6.048, 18.039], [4.313, 1.108, 19.487], [6.601, 8.161, 14.214], [6.988, 5.973, 18.119], [5.419, 6.752, 12.058], [5.188, 9.559, 16.351], [5.591, 2.538, 19.588], [6.777, 1.522, 14.542], [3.996, 8.087, 16.515], [5.531, 2.456, 15.25]]}, "structure_after_r2SCAN": {"cell_angstrom": [10.5, 10.5, 29.0], "elements": "Si O Si O O Si Si O Si O O O O Si O Si O O O O Si O Si O O Si Si Si O O O O Si O O Si O O O Si O O O Si O Si O O O O O O O Si Si O O O O O O O Si Si Si O Si O O Si O O O Hf O O O Hf Hf O Hf O O O O O O O O O O Hf O O O Hf O O O Hf O O O O O Hf O O O Hf O Hf O Hf Hf O Hf O O O O O Hf Hf O Hf Hf O O O Hf O Hf Hf O O Hf O O O Hf O Hf Hf O O O O O O Nb O O Mg O Mg O O Mg O Mg Nb Nb Nb O O", "tags": "0000110001101111111110100001111010101101010011010100110011100000000011001221112122121221222111111121221122212212212212111222111122122112212221111111111111111111111111", "positions_angstrom": [[4.75, 7.036, 8.67], [2.42, 5.132, 5.924], [0.911, 1.338, 6.189], [9.968, 1.146, 5.42], [8.308, 0.574, 12.036], [7.231, 5.545, 9.304], [4.015, 5.354, 6.302], [6.361, 6.863, 8.88], [9.177, 10.267, 5.853], [10.35, 8.206, 9.971], [6.013, 1.083, 12.73], [8.077, 5.046, 8.023], [2.038, 3.234, 12.667], [3.689, 1.175, 10.476], [6.079, 4.481, 9.697], [0.301, 8.24, 11.537], [3.017, 4.902, 10.33], [9.896, 7.119, 12.281], [4.325, 0.861, 9.04], [2.255, 8.749, 9.225], [1.727, 4.719, 9.443], [4.184, 5.686, 7.911], [3.06, 8.694, 10.615], [8.884, 2.545, 8.135], [4.571, 6.675, 5.514], [6.017, 2.934, 6.277], [1.333, 4.062, 6.518], [7.01, 1.386, 11.517], [9.471, 7.415, 15.754], [7.222, 7.645, 12.38], [3.646, 10.118, 11.137], [9.097, 10.41, 7.493], [8.521, 4.419, 14.458], [2.568, 8.235, 5.533], [2.159, 1.651, 10.53], [8.727, 3.839, 7.162], [0.012, 9.733, 12.068], [6.774, 0.931, 9.961], [7.56, 3.459, 6.072], [8.368, 6.533, 12.111], [10.188, 4.301, 6.525], [7.098, 3.007, 11.449], [1.618, 2.688, 5.683], [0.97, 7.788, 8.886], [1.15, 6.198, 9.034], [9.808, 0.561, 11.488], [4.386, 8.223, 7.61], [10.519, 1.875, 12.049], [6.209, 0.022, 7.529], [9.778, 0.659, 9.886], [0.701, 8.116, 7.351], [10.209, 9.089, 5.333], [0.668, 3.844, 10.382], [1.241, 2.695, 11.389], [6.171, 10.5, 5.899], [0.667, 1.459, 7.789], [8.137, 5.915, 10.61], [5.165, 4.854, 12.1], [4.287, 7.57, 10.258], [5.818, 1.536, 5.438], [7.659, 10.104, 5.323], [1.819, 3.884, 8.04], [4.148, 8.184, 5.987], [5.887, 1.155, 8.639], [1.2, 8.951, 6.047], [4.926, 4.071, 5.885], [9.696, 1.158, 8.379], [5.078, 9.391, 5.398], [8.063, 5.419, 13.256], [5.68, 3.725, 11.073], [1.77, 10.483, 6.059], [5.759, 2.565, 7.848], [3.916, 5.189, 16.513], [4.25, 2.64, 23.221], [0.25, 9.643, 21.633], [6.27, 7.955, 19.92], [6.754, 8.189, 16.186], [10.397, 9.508, 19.444], [6.916, 7.89, 22.118], [4.33, 3.92, 19.012], [4.252, 6.138, 23.22], [3.107, 0.89, 23.643], [9.502, 0.869, 19.536], [5.549, 7.888, 23.591], [8.916, 9.543, 17.872], [0.252, 6.142, 21.633], [5.5, 9.642, 21.635], [1.287, 9.64, 17.92], [0.297, 4.39, 23.588], [8.026, 2.64, 21.83], [8.028, 6.14, 21.828], [2.637, 0.691, 18.316], [9.331, 7.698, 19.419], [9.522, 5.807, 17.621], [1.841, 2.545, 18.1], [3.604, 6.52, 15.106], [7.892, 4.622, 15.936], [9.378, 4.327, 19.636], [8.356, 4.39, 23.641], [0.001, 6.048, 19.571], [5.497, 2.641, 21.634], [3.108, 7.891, 23.642], [1.388, 4.402, 16.26], [1.384, 7.899, 19.936], [0.247, 2.639, 21.63], [9.502, 2.639, 23.218], [3.106, 4.39, 23.646], [1.758, 7.282, 15.912], [5.548, 4.389, 23.59], [9.504, 9.639, 23.221], [6.762, 0.92, 20.01], [9.501, 6.139, 23.218], [0.3, 0.891, 23.59], [8.071, 4.28, 17.917], [1.665, 4.39, 22.117], [2.778, 9.641, 21.831], [2.655, 4.545, 17.908], [5.5, 6.139, 21.633], [6.712, 2.635, 18.051], [9.338, 2.628, 17.762], [1.462, 4.411, 19.919], [8.358, 0.892, 23.645], [4.252, 9.64, 23.22], [6.915, 0.89, 22.12], [2.538, 5.539, 13.832], [8.099, 0.918, 17.921], [8.26, 7.664, 17.341], [3.68, 9.326, 18.926], [2.775, 2.641, 21.832], [2.779, 6.139, 21.831], [5.437, 9.808, 19.615], [5.548, 0.892, 23.592], [1.664, 0.889, 22.116], [2.515, 7.908, 18.015], [6.653, 4.344, 20.017], [8.027, 9.64, 21.837], [1.667, 7.89, 22.117], [1.456, 0.827, 20.012], [8.358, 7.887, 23.644], [0.299, 7.891, 23.589], [6.914, 4.39, 22.117], [6.256, 10.204, 17.83], [5.547, 6.092, 19.477], [0.157, 2.619, 19.417], [1.949, 8.036, 11.657], [4.574, 2.483, 10.996], [5.81, 10.056, 14.667], [3.731, 6.482, 18.855], [10.125, 4.844, 14.608], [8.199, 2.897, 14.027], [0.289, 6.072, 16.104], [7.846, 0.88, 15.961], [4.928, 7.267, 13.848], [3.209, 4.713, 12.205], [3.81, 0.436, 16.66], [1.419, 3.994, 14.32], [1.327, 6.185, 17.996], [4.286, 1.222, 19.446], [6.614, 8.217, 14.192], [6.982, 6.099, 18.106], [5.437, 6.799, 12.028], [5.163, 9.671, 16.318], [5.567, 2.658, 19.555], [6.813, 1.589, 14.503], [3.996, 8.176, 16.49], [5.57, 2.483, 15.258]]}, "run_times": ["melt and quench of 2 cells with the learned potential PET-MAD, 64 runs (166 atoms): 3,460 to 5,289 s each on 4 vCPUs (AMD EPYC).", "r²SCAN relaxation, 128 runs (166 atoms): 103 to 1,461 s each on 16 vCPUs (AMD EPYC, Intel Xeon).", "HSE06 single point, 4 runs (166 atoms): 423 to 511 s each on 16 vCPUs (AMD EPYC)."]}